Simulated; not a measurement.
{"formula": "YZr2F11", "space_group": "Ibam", "property": "phonon spectrum", "method": {"name": "harmonic phonons by finite displacements in r²SCAN", "program": "The DFT code for the forces and phonopy 4.13 for the interpolation, with our own scripts for the force constants and sums", "known_error": "In our tests of r²SCAN on insulators without moments, the highest optical frequency at Γ, without any longitudinal shift, was typically 1.3% from the measured one (91 crystals) and the entropy at 298 K 1.2% (62), with nine in ten within about 6 and 4%, but one soft polar mode was 30% too low."}, "notes": ["The force constants are from frozen waves at 5 distinct wavevectors, on a superlattice that is at least 15 Å across.", "The LO–TO splitting is from Born charges and ε∞ found by perturbation theory with r²SCAN.", "The optical frequencies at Γ are without the shift of the longitudinal modes.", "The sums over the modes are given whether or not the crystal survives to each temperature, and leave out anharmonicity and thermal expansion.", "An instability between the calculated wavevectors could be missed, as could a weak one to a uniform strain.", "The Debye temperature is that of a Debye spectrum with the same mean frequency, and can lie far from the usual one, which rests on the sound waves.", "The dispersion's lines are in the reciprocal axes of the conventional cell, and run from Γ up to the wave that doubles the primitive cell. A point with * is interpolated, which is least sure for the lowest branches, and can make a real mode imaginary. At ζ = 0 the longitudinal modes have their shift for that direction.", "Wavevectors q are in the reciprocal axes of the conventional cell.", "The remaining notes are on the crystal's structure and ground state.", "The gap of a halide in r²SCAN is typically 25 to 35% too narrow, by our tests."], "structure": {"cell": {"a": 7.747, "b": 9.923, "c": 10.594}, "sites": [["Y", "4a", 0, 0, 0.25], ["Zr", "8j", 0.1369, 0.3184, 0], ["F", "4d", 0.5, 0, 0], ["F", "8j", 0.1286, 0.7174, 0], ["F", "16k", 0.101, 0.1804, 0.14], ["F", "16k", 0.2286, 0.0752, 0.3671]], "relaxed_in": "r²SCAN", "starting_structure": "a calculated one from the Alexandria database"}, "values": {"has_imaginary_modes": false, "highest_frequency_cm-1": 668, "optical_frequencies_at_gamma_cm-1": [24, 36, 66, 75, 76, 96, 109, 112, 113, 115, 116, 120, 125, 126, 133, 143, 147, 148, 164, 171, 181, 181, 182, 186, 186, 189, 195, 201, 201, 204, 206, 211, 215, 223, 228, 228, 228, 241, 247, 251, 257, 264, 269, 271, 273, 279, 280, 288, 291, 302, 321, 321, 328, 329, 330, 339, 361, 368, 374, 414, 427, 427, 430, 431, 435, 437, 440, 453, 455, 464, 477, 477, 478, 485, 487, 516, 568, 601, 610, 641, 662], "highest_longitudinal_frequency_at_gamma_cm-1": 664, "frequencies_at_zone_boundary_cm-1": {"q = (1/2, 1/2, 0)": [34, 53, 65, 72, 83, 93, 96, 97, 97, 101, 104, 109, 117, 126, 130, 130, 141, 147, 148, 148, 156, 161, 164, 166, 168, 169, 178, 181, 183, 198, 199, 208, 212, 212, 213, 218, 227, 232, 235, 240, 244, 249, 252, 254, 256, 262, 263, 269, 280, 294, 310, 311, 313, 316, 317, 318, 326, 329, 350, 358, 371, 375, 406, 412, 426, 433, 433, 436, 440, 451, 451, 461, 462, 465, 470, 481, 484, 484, 591, 610, 625, 646, 647, 656], "q = (0, 0, 1)": [40, 51, 67, 74, 77, 81, 91, 92, 99, 99, 107, 108, 116, 117, 123, 125, 132, 139, 142, 145, 148, 172, 176, 179, 184, 188, 189, 193, 200, 205, 208, 213, 214, 215, 216, 224, 224, 226, 228, 245, 247, 247, 254, 256, 259, 259, 272, 275, 276, 277, 281, 285, 304, 308, 321, 326, 327, 335, 339, 357, 364, 381, 416, 418, 426, 427, 428, 434, 436, 443, 448, 459, 463, 468, 475, 483, 488, 516, 583, 604, 617, 628, 656, 665], "q = (1/2, 0, 1/2)": [52, 52, 61, 61, 72, 72, 96, 96, 102, 102, 111, 111, 128, 128, 131, 131, 139, 139, 150, 150, 153, 153, 163, 163, 172, 172, 180, 180, 191, 191, 203, 203, 208, 208, 218, 218, 230, 230, 236, 236, 244, 244, 255, 255, 264, 264, 275, 275, 286, 286, 303, 303, 313, 313, 323, 323, 325, 325, 350, 350, 374, 374, 405, 405, 429, 429, 436, 436, 446, 446, 455, 455, 465, 465, 473, 473, 489, 489, 601, 601, 628, 628, 657, 657], "q = (0, 1/2, 1/2)": [53, 53, 62, 62, 75, 75, 83, 83, 94, 94, 119, 119, 123, 123, 127, 127, 132, 132, 134, 134, 154, 154, 160, 160, 174, 174, 188, 188, 198, 198, 205, 205, 217, 217, 225, 225, 227, 227, 237, 237, 246, 246, 258, 258, 262, 262, 270, 270, 275, 275, 296, 296, 308, 308, 324, 324, 330, 330, 344, 344, 380, 380, 411, 411, 430, 430, 433, 433, 451, 451, 458, 458, 462, 462, 472, 472, 504, 504, 599, 599, 613, 613, 655, 655]}, "dispersion_cm-1": {"(ζ, 0, 0)": {"ζ = 0": [0, 0, 0, 24, 36, 66, 75, 76, 96, 109, 112, 113, 115, 116, 120, 125, 126, 133, 143, 147, 148, 164, 171, 181, 181, 184, 185, 186, 189, 195, 201, 201, 206, 209, 211, 223, 228, 228, 228, 233, 241, 247, 257, 264, 269, 271, 273, 279, 280, 288, 291, 298, 321, 321, 328, 329, 330, 332, 339, 366, 368, 374, 414, 427, 428, 430, 431, 435, 437, 440, 453, 455, 464, 477, 478, 483, 485, 487, 568, 601, 610, 641, 661, 662], "ζ = 1/2*": [35, 37, 61, 72, 77, 85, 94, 99, 105, 105, 106, 110, 119, 123, 129, 139, 141, 145, 147, 151, 154, 159, 161, 165, 165, 178, 180, 181, 187, 193, 197, 206, 207, 207, 210, 222, 223, 231, 235, 238, 246, 249, 251, 252, 266, 268, 275, 278, 279, 295, 302, 303, 312, 315, 322, 322, 324, 331, 348, 354, 374, 375, 407, 408, 428, 428, 436, 436, 440, 447, 453, 454, 463, 469, 470, 473, 488, 490, 594, 609, 624, 630, 653, 667], "ζ = 1": [40, 51, 67, 74, 77, 81, 91, 92, 99, 99, 107, 108, 116, 117, 123, 125, 132, 139, 142, 145, 148, 172, 176, 179, 184, 188, 189, 193, 200, 205, 208, 213, 214, 215, 216, 224, 224, 226, 228, 245, 247, 247, 254, 256, 259, 259, 272, 275, 276, 277, 281, 285, 304, 308, 321, 326, 327, 335, 339, 357, 364, 381, 416, 418, 426, 427, 428, 434, 436, 443, 448, 459, 463, 468, 475, 483, 488, 516, 583, 604, 617, 628, 656, 665]}, "(0, ζ, 0)": {"ζ = 0": [0, 0, 0, 24, 36, 66, 75, 76, 96, 109, 112, 113, 115, 116, 120, 125, 126, 133, 143, 147, 148, 164, 171, 181, 181, 182, 185, 186, 191, 201, 201, 204, 206, 211, 211, 215, 228, 228, 228, 237, 241, 251, 257, 264, 269, 270, 271, 279, 280, 288, 290, 291, 302, 321, 325, 328, 329, 330, 339, 361, 371, 374, 415, 427, 427, 430, 431, 435, 437, 440, 453, 455, 469, 477, 477, 478, 487, 516, 568, 601, 610, 641, 644, 664], "ζ = 1/2*": [40, 54, 59, 67, 69, 85, 92, 94, 97, 100, 104, 113, 116, 120, 125, 127, 132, 132, 137, 140, 144, 154, 156, 165, 175, 184, 187, 190, 200, 200, 205, 209, 213, 214, 222, 227, 229, 229, 232, 236, 238, 252, 255, 256, 257, 270, 272, 275, 278, 280, 291, 299, 299, 317, 322, 326, 328, 332, 342, 346, 380, 381, 412, 413, 426, 431, 437, 437, 438, 450, 452, 457, 461, 469, 471, 474, 500, 507, 590, 598, 606, 633, 655, 659], "ζ = 1": [40, 51, 67, 74, 77, 81, 91, 92, 99, 99, 107, 108, 116, 117, 123, 125, 132, 139, 142, 145, 148, 172, 176, 179, 184, 188, 189, 193, 200, 205, 208, 213, 214, 215, 216, 224, 224, 226, 228, 245, 247, 247, 254, 256, 259, 259, 272, 275, 276, 277, 281, 285, 304, 308, 321, 326, 327, 335, 339, 357, 364, 381, 416, 418, 426, 427, 428, 434, 436, 443, 448, 459, 463, 468, 475, 483, 488, 516, 583, 604, 617, 628, 656, 665]}, "(0, 0, ζ)": {"ζ = 0": [0, 0, 0, 24, 36, 66, 75, 76, 96, 109, 112, 113, 115, 116, 120, 125, 126, 133, 143, 147, 148, 164, 181, 181, 182, 185, 186, 189, 195, 200, 201, 204, 206, 211, 215, 223, 223, 228, 228, 230, 241, 247, 251, 257, 264, 269, 273, 277, 279, 280, 288, 292, 302, 321, 321, 328, 329, 330, 339, 361, 368, 374, 414, 427, 430, 431, 431, 435, 437, 440, 453, 464, 477, 477, 478, 485, 487, 516, 568, 601, 610, 611, 641, 662], "ζ = 1/2*": [45, 50, 58, 61, 64, 67, 77, 82, 96, 106, 106, 108, 112, 117, 119, 126, 127, 138, 139, 142, 151, 157, 181, 185, 188, 189, 193, 194, 197, 200, 204, 205, 206, 209, 221, 223, 227, 228, 234, 237, 238, 243, 251, 252, 261, 265, 268, 275, 280, 283, 284, 295, 301, 314, 321, 326, 329, 334, 340, 360, 367, 376, 413, 420, 427, 430, 431, 436, 441, 441, 448, 456, 462, 480, 482, 483, 488, 516, 588, 592, 609, 624, 647, 663], "ζ = 1": [40, 51, 67, 74, 77, 81, 91, 92, 99, 99, 107, 108, 116, 117, 123, 125, 132, 139, 142, 145, 148, 172, 176, 179, 184, 188, 189, 193, 200, 205, 208, 213, 214, 215, 216, 224, 224, 226, 228, 245, 247, 247, 254, 256, 259, 259, 272, 275, 276, 277, 281, 285, 304, 308, 321, 326, 327, 335, 339, 357, 364, 381, 416, 418, 426, 427, 428, 434, 436, 443, 448, 459, 463, 468, 475, 483, 488, 516, 583, 604, 617, 628, 656, 665]}}, "density_of_states": {"bin_width_cm-1": 40, "percent_of_modes": [1, 6, 10, 10, 10, 12, 10, 7, 6, 3, 7, 9, 3, 0, 1, 3, 3]}, "mean_frequency_cm-1": 280, "mean_frequency_by_element_cm-1": {"Y": 196, "Zr": 262, "F": 291}, "debye_temperature_of_the_mean_frequency_K": 538, "widest_gap_cm-1": 52, "branch_groups": [{"branches": 62, "range_cm-1": [0, 382], "kinetic_energy_percent": {"F": 75, "Zr": 16}}, {"branches": 16, "range_cm-1": [405, 516], "kinetic_energy_percent": {"F": 89, "Zr": 11}}, {"branches": 6, "range_cm-1": [568, 668], "kinetic_energy_percent": {"F": 92}}], "zero_point_energy_meV_per_atom": 52.2, "vibrational_free_energy_meV_per_atom": {"50 K": 52, "100 K": 50, "200 K": 38, "298 K": 17, "600 K": -85, "1000 K": -279}, "vibrational_entropy_J_per_K_mol_atoms": {"50 K": 1.9, "100 K": 6.6, "200 K": 16.3, "298 K": 24.1, "600 K": 39.9, "1000 K": 52.3}, "isochoric_heat_capacity_J_per_K_mol_atoms": {"50 K": 4.0, "100 K": 10.2, "200 K": 17.7, "298 K": 20.9, "600 K": 23.8, "1000 K": 24.5}, "isochoric_specific_heat_at_298_K_J_per_g_K": 0.61, "mean_on_site_force_constant_N_per_m": {"Y": 236, "Zr": 473, "F": 124}, "rms_displacement_along_one_axis_at_298_K_Å": {"Y": 0.067, "Zr": 0.064, "F": 0.133}, "rms_displacement_along_one_axis_at_0_K_Å": {"Y": 0.034, "Zr": 0.032, "F": 0.068}, "rms_displacement_by_axis_at_298_K_Å": {"Y": {"a": 0.069, "b": 0.066, "c": 0.066}, "Zr": {"a": 0.054, "b": 0.058, "c": 0.079}, "F": {"a": 0.113, "b": 0.123, "c": 0.159}}}, "ground_state": {"method": "r²SCAN", "program": "dft", "energy_above_hull_meV_per_atom": 9, "magnetic_order": "none"}, "notes_on_the_results": {"notes": ["The zone's boundary is listed only where a wave doubles the cell. The softest mode there has 94% of its kinetic energy on F. F moves furthest."]}, "run_times": {"this_property": ["r²SCAN single point (28 atoms, 32 k-points): 24 s on 4 vCPUs (AMD EPYC).", "r²SCAN single point, 107 runs: from 10 s (28 atoms, 32 k-points) to 28 s (56 atoms, 16 k-points) on 16 vCPUs, summing to 30 min.", "r²SCAN DFPT permittivity and Born charges with their ground state (28 atoms, 3×3×3 k-mesh, further k-points of its own for the field's response): 17 s on 16 vCPUs (AMD EPYC).", "phonopy, phonon spectrum and thermal properties from given force constants (28 atoms): 8 s on 4 vCPUs (AMD EPYC).", "phonopy, phonon density of states from given force constants (28 atoms): 4 s on 4 vCPUs (AMD EPYC).", "phonopy, phonon dispersion from given force constants (28 atoms): 2 s on 4 vCPUs (AMD EPYC).", "Together these used 8.2 vCPU-hours."]}}